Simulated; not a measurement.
{"reaction": "Ni(CO)3(py) → Ni(CO)3 + pyridine", "what": "Loss of py from tricarbonyl(pyridine)nickel as a neutral molecule, in the gas", "ligands": {"CO": "carbonyl", "py": "pyridine"}, "about": "Each species is calculated as one uncharged molecule in vacuum, in its lowest form found, whatever its form in a real solid, liquid or vapour. Molecules are chosen to fill series, and some have never been made.", "series": ["Loss of L from Ni(CO)3L as a neutral molecule, in the gas"], "method": {"program": "The DFT code, in Gaussian basis sets, with all electrons and scalar relativity (X2C).", "structures": "Shapes, conformers and spins were searched with the learned potential OrbMol-v2. The lowest few of each spin were then relaxed in PBE0-D3(BJ), which also gave the harmonic vibrations. That used x2c-TZVPPall on C and H, and the energies' basis on other atoms.", "energies": "Single points on those structures, each with a search for lower electronic states, in x2c-TZVPPall (quadruple zeta from K on) with added diffuse functions, and with no counterpoise correction. Open shells are unrestricted, and so is a singlet where that lowers it. Each species has the spin that is lowest in ωB97M-V, which is the main method. ωB97M(2) is a double hybrid.", "CCSD(T)": "On restricted Hartree–Fock orbitals, in x2c-TZVPPall, plus MP2's change on going to x2c-QZVPPall with added diffuse functions. Hf to Hg instead have cc-pwCVTZ-PP and cc-pwCVQZ-PP, with core potentials. The valence is correlated, with any shells just under it, and the rest is frozen. It isn't extrapolated to a complete basis.", "thermal_terms": "An ideal gas at 1 bar, of rigid rotors with PBE0-D3(BJ)'s unscaled harmonic vibrations. The entropy of modes under about 100 cm⁻¹ is damped by Grimme's formula. Only one conformer counts, so entropies and free energies of floppy molecules are rough. All the methods share these terms, and the spin–orbit shift.", "charges_and_bond_orders": "Intrinsic charges and spin populations come from the DFT code's own form of intrinsic atomic orbitals, and bond orders are Wiberg–Mayer indices in similar orbitals.", "spin_orbit_coupling": "Only degenerate radicals' first-order lowering is counted, from their PBE0 orbitals, or for a free atom from the DFT code's built-in PBE atom."}, "check_against_measurements": "On 25 measured binding enthalpies of neutral ligands (mostly CO on transition metals, and amines and ethers on group 13), ωB97M-V is off by a mean of 13 kJ/mol (12%), and misses the marks that were set beforehand. Its changes between like molecules are 52% off, and 23 of the 27 clear ones have the right sign. The other methods' mean errors are PBE0-D3(BJ) 14% (a miss), r²SCAN-D4 17% (a miss), ωB97M(2) 27% (a miss), CCSD(T) 9.9% on 18. CCSD(T)'s leaves out 2 cases with a free Cu atom or opposed spins, withheld by a rule made after this check showed that such values can be far off.", "check_of_the_search": "Of 139 random reactions that were searched again, with 2.5 times the effort and other random starts, 0 of 263 species and 2 of 32 saddles came out over 4 kJ/mol lower. The largest fall in a barrier was 41 kJ/mol (13%). The reaction enthalpies moved by a mean of 0.1 kJ/mol (0.04%). That leaves out 1 whose repeat hadn't ended.", "doubts": ["Some of these results are doubtful; see the notes after them."], "products_less_reactants": {"enthalpy_at_298_K_kJ_per_mol": {"ωB97M-V": 63.3, "PBE0-D3(BJ)": 70.6, "r²SCAN-D4": 92.4, "ωB97M(2)": 120.8, "CCSD(T)": 91.5}, "agreement": "The 5 values agree on its sign. They span 58 kJ/mol, or 91% of ωB97M-V's.", "its_parts_kJ_per_mol": {"ωB97M-V electronic energy": 70.1, "spin–orbit shift": 0.0, "PBE0-D3(BJ) zero-point energy": -5.7, "heating to 298 K": -1.0}, "PBE0-D3(BJ)_entropy_at_298_K_J_per_mol_K": 144, "ωB97M-V_Gibbs_energy_at_1_bar_kJ_per_mol": {"298 K": 20, "500 K": -12, "700 K": -43}, "D3(BJ)_dispersion's_part_of_PBE0's_value_kJ_per_mol": 15.9}, "the_broken_bond_in_PBE0-D3(BJ)": {"ligand": "py", "distances_Å": {"Ni–N": 2.058}, "bond_order": 0.18, "relaxed_force_constant_N_per_m": 95, "ligand's_intrinsic_charge_e": 0.09, "ligand's_Bader_charge_e": 0.09, "electronic_energy_to_part_the_unrelaxed_fragments_kJ_per_mol": 107, "their_relaxation_afterwards_kJ_per_mol": {"the rest": -29, "the ligand": -1}}, "ceilings_on_the_rate": {"method": "A rough ceiling, as no path was searched: the equilibrium constant, times the rate at which the two products would rejoin if every collision of hard spheres 5 Å across did so, and at most kT/h. A barrier to rejoining, a change of spin or the need to line up makes the real rate lower, perhaps by powers of ten. It's the forward rate alone, in the high-pressure limit, so a small molecule at a reactor's pressure can be far slower, and a surface far faster. The rates aren't checked against measurements, and an error of 10 kJ/mol changes one 8-fold at 300 °C. The methods share their entropies, whose error can be tenfold too, and isn't in the spread.", "200 °C": {"log10_of_the_rate_per_s": {"ωB97M-V": 10.5, "PBE0-D3(BJ)": 9.7, "r²SCAN-D4": 7.3, "ωB97M(2)": 4.2, "CCSD(T)": 7.4}, "spread_across_methods_in_powers_of_ten": 6.3, "in_ωB97M-V": {"set_by": "the products' parting", "ΔH_kJ_per_mol": 61, "log10_of_the_prefactor_of_exp(−ΔH/RT)_per_s": 17.3}}, "300 °C": {"log10_of_the_rate_per_s": {"ωB97M-V": 11.8, "PBE0-D3(BJ)": 11.1, "r²SCAN-D4": 9.1, "ωB97M(2)": 6.6, "CCSD(T)": 9.2}, "spread_across_methods_in_powers_of_ten": 5.2, "in_ωB97M-V": {"set_by": "the products' parting", "ΔH_kJ_per_mol": 59, "log10_of_the_prefactor_of_exp(−ΔH/RT)_per_s": 17.2}}, "400 °C": {"log10_of_the_rate_per_s": {"ωB97M-V": 12.7, "PBE0-D3(BJ)": 12.1, "r²SCAN-D4": 10.4, "ωB97M(2)": 8.2, "CCSD(T)": 10.5}, "spread_across_methods_in_powers_of_ten": 4.5, "in_ωB97M-V": {"set_by": "the products' parting", "ΔH_kJ_per_mol": 58, "log10_of_the_prefactor_of_exp(−ΔH/RT)_per_s": 17.2}}}, "species": [{"species": "Ni(CO)3(py)", "name": "tricarbonyl(pyridine)nickel", "formula": "C8H5NNiO3", "spin": "singlet", "starts_relaxed": {"by the learned potential": 24, "by DFT, until clearly higher": 1}, "in_PBE0-D3(BJ)": {"bonds_to_the_centre": [{"ligand": "CO", "count": 3, "distances_Å": {"Ni–C": 1.779}, "bond_order": 0.71, "relaxed_force_constant_N_per_m": 246, "ligand's_intrinsic_charge_e": -0.25}, {"ligand": "py", "count": 1, "distances_Å": {"Ni–N": 2.058}, "bond_order": 0.18, "relaxed_force_constant_N_per_m": 95, "ligand's_intrinsic_charge_e": 0.09}], "angles_degrees": {"C–Ni–C": [111, 112], "C–Ni–N": [106, 107, 108]}, "centre's_charge_e": {"intrinsic": 0.65, "Bader": 0.51}, "dipole_moment_D": 6.11, "highest_filled_level_eV": -6.46, "orbital_gap_eV": 4.73, "zero_point_energy_kJ_per_mol": 302.1, "entropy_at_298_K_J_per_mol_K": 494, "strongest_harmonic_infrared_bands_[cm⁻¹,km/mol]": [[478, 108], [717, 49], [1489, 26], [2094, 2389], [2167, 284]], "atoms_Å": "Ni 0.000 0.000 0.000; C 0.803 -0.930 -1.287; O 1.331 -1.465 -2.143; C -1.334 0.977 -0.651; O -2.141 1.639 -1.110; C 1.148 0.993 0.933; O 1.894 1.664 1.472; C -0.071 -2.416 1.716; C -0.541 -3.359 2.611; C -1.818 -3.214 3.125; C -2.572 -2.126 2.721; C -2.023 -1.230 1.822; N -0.792 -1.365 1.321; H 0.923 -2.495 1.293; H 0.090 -4.191 2.894; H -2.218 -3.935 3.828; H -3.575 -1.964 3.092; H -2.583 -0.367 1.484"}}, {"species": "Ni(CO)3", "name": "tricarbonylnickel", "formula": "C3NiO3", "spin": "singlet", "starts_relaxed": {"by the learned potential": 16, "by DFT, until clearly higher": 3}, "in_PBE0-D3(BJ)": {"bonds_to_the_centre": [{"ligand": "CO", "count": 3, "distances_Å": {"Ni–C": 1.783}, "bond_order": 0.69, "relaxed_force_constant_N_per_m": 247, "ligand's_intrinsic_charge_e": -0.16}], "angles_degrees": {"C–Ni–C": [120]}, "centre's_charge_e": {"intrinsic": 0.48, "Bader": 0.46}, "dipole_moment_D": 0.0, "highest_filled_level_eV": -7.44, "orbital_gap_eV": 4.66, "zero_point_energy_kJ_per_mol": 62.2, "entropy_at_298_K_J_per_mol_K": 357, "strongest_harmonic_infrared_bands_[cm⁻¹,km/mol]": [[485, 182], [516, 21], [2128, 2682]], "atoms_Å": "Ni 0.000 0.000 0.000; C 0.819 -1.039 -1.196; O 1.339 -1.700 -1.957; C 0.043 1.773 -0.182; O 0.070 2.902 -0.297; C -0.860 -0.735 1.378; O -1.407 -1.203 2.255"}}, {"species": "pyridine", "name": "pyridine", "formula": "C5H5N", "smiles": "c1ccncc1", "spin": "singlet"}], "notes_on_the_results": {"doubts": ["ωB97M-V's reaction energy is 28 kJ/mol below CCSD(T)'s 98 (both electronic), so the main value is unsure."]}, "run_times": ["search over shapes, conformers and spins, with the learned potential OrbMol-v2, 3 runs (7 to 18 atoms): 12 to 52 s each on 4 vCPUs (AMD EPYC).", "PBE0-D3(BJ) relaxations and vibrations, in the DFT code (18 atoms): 414 s on 8 vCPUs (AMD EPYC).", "single points in four functionals, with PBE0's charges and bond orders, in the DFT code (18 atoms): 190 s on 8 vCPUs (AMD EPYC).", "PBE0-D3(BJ) relaxations and vibrations, in the DFT code, 2 runs (7 to 11 atoms): 23 to 258 s each on 4 vCPUs (AMD EPYC).", "single points in four functionals, with PBE0's charges and bond orders, in the DFT code, 2 runs (7 to 11 atoms): 44 to 60 s each on 4 vCPUs (AMD EPYC).", "CCSD(T) in a triple-zeta basis, and MP2 in a quadruple-zeta one, in the DFT code (18 atoms): 50 s on one H200.", "CCSD(T) in a triple-zeta basis, and MP2 in a quadruple-zeta one, in the DFT code (7 atoms): 88 s on 8 vCPUs (AMD EPYC).", "CCSD(T) in a triple-zeta basis, and MP2 in a quadruple-zeta one, in the DFT code (11 atoms): 17 s on 16 vCPUs (AMD EPYC).", "PBE0-D3(BJ) single points of the two unrelaxed fragments, in the DFT code (7 atoms): 11 s on 8 vCPUs (AMD EPYC)."]}